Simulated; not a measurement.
{"formula": "NaSr3Be3(BO3)3F4", "space_group": "R3m", "property": "second-order optical susceptibility", "method": {"name": "r²SCAN perturbation theory to third order, for the electrons at low frequency with the ions held", "program": "The DFT code, with our own scripts for the figures over directions", "known_error": "In our tests on 17 crystals with gaps over 1.5 eV in r²SCAN, a main entry was typically 15% from the one measured with infrared light and at worst 3 times it, in NaNO₂, and small entries were far rougher."}, "notes": ["The response has local fields but no excitons, and keeps r²SCAN's own gap, which is about 5.7 eV on its k-mesh, though a mesh can miss the band edges.", "d is half of χ⁽²⁾, in Voigt's notation with x along a and z along c. Symmetry, and Kleinman's at low frequency, gives the entries that aren't listed, and all change sign in the inverted crystal.", "A powder's d is Kurtz and Perry's root mean square over orientations, which ignores phase matching. The largest d is a size, without its sign.", "Miller's ratio is the powder's d over the cube of the mean linear susceptibility.", "A direction in square brackets is a lattice vector's.", "The remaining notes are on the crystal's structure and ground state.", "The gap in r²SCAN is typically 20 to 30% too narrow, by our tests."], "structure": {"cell": {"a": 10.506, "c": 8.373}, "sites": [["Na", "3a", 0, 0, 0.0003], ["Sr", "9b", 0.1308, 0.8692, 0.6671], ["Be", "9b", 0.242, 0.758, 0.9687], ["B", "9b", 0.1556, 0.8444, 0.1921], ["O", "9b", 0.2297, 0.7703, 0.1554], ["O", "18c", 0.0059, 0.2413, 0.2095], ["F", "3a", 0, 0, 0.2788], ["F", "9b", 0.2397, 0.7603, 0.4977]], "relaxed_in": "r²SCAN", "starting_structure": "a measured one from the Crystallography Open Database"}, "values": {"powder_d_pm_per_V": 0.84, "largest_d_with_pump_and_harmonic_polarised_alike_pm_per_V": 1.18, "light_polarised_for_that_d": "along [1 −1 0]", "d_pm_per_V": {"d22": 1.18, "d33": 0.45, "d31": -0.02}, "refractive_indices_for_light_polarised": {"across c": 1.595, "along c": 1.54}, "miller_ratio_pm_per_V": 0.255}, "ground_state": {"method": "r²SCAN", "program": "dft", "energy_above_hull_meV_per_atom": 44, "magnetic_order": "none"}, "run_times": {"this_property": ["r²SCAN DFPT Raman tensors and χ⁽²⁾ with their ground state (23 atoms, 3×3×3 k-mesh, further k-points of its own for the field's response): 39 s on 16 vCPUs (AMD EPYC)."]}}